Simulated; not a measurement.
{"film": "amorphous Ga–Zn oxide (Ga:Zn = 2:1)", "defect": "one added H", "method": "Plane-wave PAW DFT in VASP 6.6.1, with the potentials In_d, Ga_d_GW, Zn, O and H, at 450 eV, in a periodic amorphous cell of about 72 metal atoms, made self-consistent at the one k-point (¼, ¼, ¼). Each run begins with a rough one in PBEsol, which in a charged cell gives a BRMIX warning, as it starts from neutral atoms. Every run is a single point at a structure that r²SCAN relaxed in our DFT code, in a cell that a learned potential had quenched. A defect's structure is a minimum from a search about one site. It needn't be the lowest there, nor its charge the stable one. The cell has one defect for about 100 O, and a uniform background cancels any charge. Its O are matched to the perfect film's by the least movement, which also names any vacant site, and a distance from the defect is from the nearest of that site and its H. r²SCAN and LAK are meta-GGAs, and HSE06 is a screened hybrid. A quadrupole coupling, as NMR sees it, is C_Q = eQV_zz/h, where V_zz is the largest principal value in size of the electric field gradient at the nucleus, with the atoms at rest and no spin. η is that tensor's asymmetry, from 0 to 1, and near 1 the sign of C_Q means little. Q is 2.85783 for ²H, −25.58 for ¹⁷O, 772 for ¹¹⁵In, 107 for ⁷¹Ga and 122 for ⁶⁷Zn, in mb (Pyykkö, Mol. Phys. 116, 1328, 2018), the last good to 8%. The cores are frozen, so their polarisation is left out. The atoms described are any H, any hydroxyl's O, the nearest metal to any H on metal and, where electrons are trapped, the nearby metal or pair of metals whose spheres gain most s electrons in r²SCAN. Beside an H, those must also match the metals that hold the electrons in our DFT code. If that leaves no O or no metal, the most changed one is added, which is that within 4 Å whose 1s level the defect moves most, up or down. In, Ga and Zn count as bonded to O within 2.65, 2.35 and 2.5 Å, and to H within 2.45, 2.2 and 2.25, and H to O within 1.3.", "film's_making": "The film is modelled by 8 cubic, periodic and stoichiometric cells of 168 atoms, with no surface and no hydrogen of their own. A learned potential cooled each from a melt, at 10 K/ps from 1,900 to 700 K, at no pressure. r²SCAN relaxed the cells to zero pressure, though a cube keeps a shear stress of about 1 GPa, and aged them: it put a vacancy (neutral, and +2) or a proton at each O, or a hydride beside each metal atom, relaxed, undid that and relaxed again, and kept any form that was over 0.04 eV lower with no O–O or metal–metal bond. A wider search can still find lower ones. A sputtered or ALD film isn't made so, and its structure may differ.", "known_errors": "Against PySCF's r²SCAN with all electrons in 11 small molecules, the gradients at In, Ga and Zn were on average 10 to 12% too small with the usual potentials, and 2 to 4% with semicore ones, which free the next s and p shells. With either they were about 4% too small at O, and 3% too large at H. In four cells of amorphous InGaZnO₄, semicore potentials raised In's by 10%, Ga's by 9% and Zn's by 4%. No value here is corrected for that. In five defects' cells with the usual potentials, a cutoff of 600 eV or four k-points moved an element's in r²SCAN by under 1% on average. No larger cell was tried, and no second code has repeated a film.", "lab_check": "Against seven measured couplings of Zn, Ga and O in crystalline oxides and hydroxides, r²SCAN's median miss was 20%, which misses our bar of 15%, LAK's 20% and HSE06's 18%. r²SCAN's were 20 to 26% too small at three Ga, 43% at the one Zn, and up to 17% too large at three O. With semicore potentials, which we tried afterwards, its median miss was 18%. We found none at In or H, or in a film.", "series": "Quadrupole couplings: added H atoms in amorphous Ga–Zn oxide (Ga:Zn = 2:1)", "cell": {"name": "cell 2, site 156", "atoms_with_no_defect": "Ga48 Zn24 O96", "side_Å": 12.77, "film's_density_g/cm³": 5.08}, "charge": "+1", "hydrogen_is": "a hydroxyl", "atoms_within_4_Å_of_the_defect_or_described_below,_by_their_numbers_in_this_cell,_xyz_in_Å": "H 168: 0.00 0.00 0.00; O 138: -0.86 -0.11 -0.51; O 152: 1.29 0.01 1.18; Ga 47: -0.26 -1.04 -2.12; Zn 50: -1.72 1.79 -0.31; O 147: -0.14 2.45 0.61; O 89: 1.53 -0.46 -1.98; Zn 68: -1.78 -1.78 0.39; Ga 37: 0.48 1.59 2.16; Ga 2: 0.80 -1.51 2.16; O 136: -0.60 -2.58 1.66; O 162: -0.74 -2.69 -1.46; O 100: -0.42 -0.01 3.18; Ga 38: 3.11 0.86 0.95; Ga 13: 2.22 1.23 -2.26; O 80: 3.15 1.68 -0.73; O 77: -1.81 2.47 -2.12; O 120: -1.01 -0.22 -3.60; O 106: -3.13 -1.06 1.82; O 97: 2.05 -2.85 1.60; O 156: 2.33 1.98 2.37", "nuclei": [{"nucleus": "²H of atom 168", "is": "a hydroxyl's H", "neighbours_(and_how_many_O_each_metal_has)": "nearest O at 1.000 and 1.75 Å; its O has Ga at 1.95 Å (5 O), Zn at 2.10 Å (4 O), Zn at 2.10 Å (5 O)", "C_Q_MHz": {"r²SCAN": 0.193, "LAK": 0.191, "HSE06": 0.194}, "η": {"r²SCAN": 0.05, "LAK": 0.05, "HSE06": 0.05}}, {"nucleus": "¹⁷O of atom 138", "is": "a hydroxyl's O", "neighbours_(and_how_many_O_each_metal_has)": "Ga at 1.95 Å (5 O), Zn at 2.10 Å (4 O), Zn at 2.10 Å (5 O); H at 1.000 Å", "from_the_defect_Å": 1.0, "in_the_perfect_film": "Ga at 1.80 Å (4 O), Zn at 1.92 Å (4 O), Zn at 1.93 Å (5 O)", "moved_from_there_Å": 0.32, "in_the_perfect_film_in_r²SCAN": {"C_Q_MHz": 5.11, "η": 0.56}, "C_Q_MHz": {"r²SCAN": -4.22, "LAK": -4.52, "HSE06": -4.25}, "η": {"r²SCAN": 0.67, "LAK": 0.61, "HSE06": 0.68}}, {"nucleus": "⁷¹Ga of atom 47", "is": "the most changed metal within 4 Å", "neighbours": "O at 1.84, 1.85, 1.89, 1.95 and 2.28 Å; nearest metal Ga at 2.90 Å", "from_the_defect_Å": 2.37, "in_the_perfect_film": "O at 1.80, 1.86, 1.88 and 1.89 Å; nearest metal Zn at 2.87 Å", "moved_from_there_Å": 0.25, "in_the_perfect_film_in_r²SCAN": {"C_Q_MHz": -11.0, "η": 0.96}, "C_Q_MHz": {"r²SCAN": -16.8, "LAK": -17.0, "HSE06": -17.4}, "η": {"r²SCAN": 0.95, "LAK": 0.96, "HSE06": 0.93}}], "other_atoms_within_4_Å": {"columns": "the atom (and its neighbours), its distance from the defect in Å, C_Q in MHz in the perfect film in r²SCAN, the same here in r²SCAN, LAK and HSE06, and η here in r²SCAN", "rows": ["O 152 (Ga3) 1.75 5.13 3.43 3.22 3.55 0.79", "Zn 50 (4 O) 2.50 10.1 20.7 21.0 21.4 0.78", "O 147 (Ga2Zn) 2.53 5.73 5.82 5.44 5.99 0.46", "O 89 (Ga3) 2.54 6.25 5.95 5.62 6.10 0.20", "Zn 68 (5 O) 2.55 20.5 -26.6 -27.0 -27.8 0.48", "Ga 37 (5 O) 2.72 13.7 12.0 12.0 12.4 0.74", "Ga 2 (5 O) 2.75 -20.3 -15.0 -15.2 -15.7 0.51", "O 136 (GaZn2) 3.12 5.59 5.62 5.39 5.72 0.36", "O 162 (Ga2Zn2) 3.15 5.48 4.66 4.50 4.71 0.48", "O 100 (Ga4) 3.21 3.41 3.48 3.37 3.54 0.51", "Ga 38 (5 O) 3.36 -10.0 -7.2 -7.0 -7.4 0.41", "Ga 13 (4 O) 3.40 12.8 11.7 11.6 12.1 0.56", "O 80 (Ga3) 3.65 4.64 4.60 4.28 4.78 0.60", "O 77 (GaZn3) 3.73 -2.57 2.54 2.33 2.66 0.83", "O 120 (Ga3) 3.75 5.99 6.09 5.66 6.36 0.13", "O 106 (Ga2Zn2) 3.77 2.58 -2.39 -2.25 -2.50 0.95", "O 97 (Ga3) 3.86 5.38 5.38 5.03 5.58 0.49", "O 156 (Ga3) 3.87 3.67 4.28 4.02 4.43 0.56"]}, "run_times": ["r²SCAN ground state, with core levels and field gradients, in VASP, 2 runs (168 to 169 atoms): 451 to 718 s each on 16 vCPUs (AMD EPYC, Intel Xeon).", "LAK ground state, with core levels and field gradients, in VASP (169 atoms): 540 s on 16 vCPUs (AMD EPYC).", "HSE06 ground state, with core levels and field gradients, in VASP (169 atoms): 2,615 s on 16 vCPUs (AMD EPYC)."]}